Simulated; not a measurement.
{"material": "amorphous Hf₅₁Al₄₉ oxynitride with 36% N", "nominal_atomic_percent": {"Al": 19.7, "Hf": 20.5, "N": 21.53, "O": 38.27}, "how_its_cells_were_made": "The learned potential PET-MAD-S 1.6 cooled 6 melts of about 102 atoms (starting temperature 4200 to 4400 K) at 93 to 98 K/ps, with its pressure corrected to DFT's, to 45% of their starting temperature, and then to 300 K in a few ps. VASP, in r²SCAN+rVV10 without spin, then relaxed each glass's atoms and volume at 0 K. Springs kept the hot anions from pairing. So fast a quench leaves more disorder than a real glass has, and the composition may really crystallise or unmix.", "cell": "Number 3 of 6. One cell's values scatter about the glass's.", "atoms_in_the_cell": {"Al": 20, "Hf": 21, "N": 22, "O": 39}, "structure": {"method": "A learned potential's quench, last relaxed in r²SCAN+rVV10 by our DFT code.", "cubic_cell_side_angstrom": 10.594, "positions_angstrom": {"Al": [[7.41, 5.78, 2.48], [4.69, 9.9, 5.65], [6.0, 4.52, 0.09], [5.51, 8.21, 2.85], [9.29, 3.88, 9.91], [0.6, 0.17, 0.61], [6.21, 7.71, 0.45], [7.55, 2.68, 1.72], [10.11, 8.28, 6.56], [3.58, 5.93, 5.84], [2.76, 8.31, 7.83], [3.96, 5.18, 8.48], [2.11, 6.18, 3.45], [8.56, 8.98, 1.1], [4.02, 0.45, 7.97], [10.01, 8.48, 3.44], [5.35, 2.76, 6.41], [7.22, 1.64, 9.84], [1.89, 8.59, 4.86], [10.07, 4.19, 2.27]], "Hf": [[0.89, 7.67, 0.47], [1.13, 5.56, 7.84], [1.75, 2.48, 9.03], [3.7, 9.31, 0.29], [6.57, 8.91, 8.35], [6.83, 0.08, 2.89], [7.5, 0.74, 6.45], [9.37, 3.05, 7.21], [1.8, 3.48, 4.53], [4.74, 3.71, 3.19], [6.93, 7.55, 5.37], [9.83, 1.1, 3.66], [4.36, 1.91, 0.78], [10.11, 5.68, 5.08], [2.29, 4.37, 0.99], [7.82, 3.42, 4.54], [2.33, 0.55, 3.12], [1.18, 0.47, 6.33], [9.38, 0.05, 8.83], [9.02, 6.91, 8.75], [6.57, 5.11, 7.25]], "N": [[9.03, 2.77, 2.8], [2.53, 1.44, 7.47], [0.28, 3.69, 8.4], [7.25, 2.9, 6.8], [5.69, 9.43, 4.17], [4.37, 4.14, 1.14], [3.21, 2.39, 3.17], [9.73, 0.96, 6.9], [1.16, 4.5, 2.92], [1.29, 8.91, 6.6], [10.07, 6.47, 6.96], [9.8, 3.64, 5.32], [6.81, 8.96, 1.68], [0.21, 6.52, 9.63], [7.84, 1.11, 4.49], [1.06, 1.55, 4.63], [3.02, 6.51, 7.63], [9.13, 8.88, 7.96], [1.55, 5.14, 5.77], [7.27, 0.23, 8.67], [4.56, 4.25, 7.0], [4.26, 9.33, 7.39]], "O": [[5.76, 2.64, 10.03], [9.83, 7.83, 1.76], [0.69, 9.66, 3.95], [5.22, 8.42, 9.77], [7.67, 1.07, 0.87], [3.54, 5.01, 4.12], [7.76, 3.87, 0.4], [1.78, 9.57, 1.22], [2.08, 6.46, 1.54], [9.07, 5.5, 3.03], [5.9, 1.93, 2.29], [0.57, 1.09, 2.07], [3.99, 0.13, 1.78], [10.54, 4.06, 0.57], [5.74, 3.06, 4.76], [8.94, 9.96, 2.8], [6.61, 6.06, 0.94], [4.46, 7.86, 1.51], [8.37, 4.86, 8.59], [2.41, 2.37, 0.39], [7.78, 8.02, 10.1], [6.77, 9.41, 6.37], [0.67, 7.18, 3.99], [6.81, 4.17, 2.82], [2.62, 4.48, 9.44], [8.81, 2.25, 9.28], [0.64, 0.88, 9.61], [6.51, 6.89, 3.49], [7.75, 5.45, 5.48], [5.58, 5.37, 9.18], [9.08, 8.06, 4.98], [2.31, 8.52, 9.6], [3.03, 10.13, 4.84], [9.84, 9.74, 0.11], [4.11, 0.49, 9.76], [5.34, 6.51, 5.97], [7.19, 7.08, 7.53], [5.19, 1.0, 6.56], [3.09, 7.34, 4.53]]}}, "density": {"method": "The volume that VASP's r²SCAN+rVV10 gave after the learned potential's quench.", "known_error": "It was 4% from the measured density (root mean square) in 45 oxide glasses and dense films.", "g_per_cm3": 7.29}, "thermal_conductivity": {"method": "Calculated by the harmonic theory of Allen and Feldman, in r²SCAN+rVV10 without spin, by our plane-wave PAW DFT code. That relaxed the cell's atoms again at its volume, to 0.003 eV/Å, and found its force constants by perturbation theory, at 500 eV and Γ. They were interpolated to 4×4×4 wavevectors, with the long-ranged forces of the Born charges. A mode's diffusivity sums its couplings to the others by the heat flux, and we gave that sum's delta function a Gaussian's standard deviation of 1.3 meV, which is four spacings of the lower half of the modes. The modes have Bose–Einstein statistics, and the structure is frozen at every temperature. Anharmonicity, the long free paths of sound waves, any electrons' heat and a film's interfaces are left out.", "known_error": "It usually reads low, and it failed its check on films. For about 55 bulk oxide glasses at room temperature, it gave a median 0.8 of the measured value, and 0.65 to 1.1 for eight in ten. About a quarter of those were measured as diffusivities, which we multiplied by our own heat capacities. For 19 oxide and nitride films the median was 0.8 too, but that range was 0.5 to 1.6, and it predicted the changes between one laboratory's films no better than assuming none. In–Zn and In–Ga–Zn oxides read 0.45 to 0.75, and no oxide of Hf or Zr could be checked. Other temperatures are nearly unchecked, and the cold values can be much lower still, as Si₃N₄'s was at 100 K.", "at_300_k_w_per_m_k": 0.839, "along_x_y_and_z_at_300_k_w_per_m_k": [0.824, 0.824, 0.868], "by_temperature_w_per_m_k": {"100 K": 0.346, "150 K": 0.514, "200 K": 0.652, "250 K": 0.759, "300 K": 0.839, "400 K": 0.943, "500 K": 1.0, "600 K": 1.04}}, "dielectric_response": {"method": "Perturbation theory in r²SCAN+rVV10 by our DFT code, on a shifted 2×2×2 mesh, with the ions' part from the harmonic modes at Γ. One soft mode can dominate that part in a cell.", "known_error": "These weren't themselves checked against measurements. In 356 oxide cells both constants were a median 2% above those of a method in VASP, whose static constant erred by about 25% against measured oxides. That one was 1.6 to 1.8 times too high for five of nine films with much La or Zr, and only 0.4 to 0.6 of the four highest measured constants, those of Nb₂O₅, SrTa₂O₆, LaLuO₃ and a bismuth borate.", "electronic_dielectric_constant": 4.66, "static_dielectric_constant": 17.4, "mean_born_charges_e": {"Al": 2.94, "Hf": 4.6, "N": -2.86, "O": -2.37}}, "run_times": ["r²SCAN+rVV10 relaxation, perturbation theory with a field and Allen–Feldman sums in our DFT code (102 atoms): 734 s on 16 vCPUs (AMD EPYC)."]}